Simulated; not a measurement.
{"material": "amorphous SiO₂/largely crystalline HfO₂ with an oxide layer of 50% In and 50% La, at 10.9×10¹⁴ cations/cm²", "family": "thinner and thicker dipole layers between amorphous silica and largely crystalline hafnia", "design": {"dopant": "In", "codopant": "La", "share": 50, "cations": 12}, "added_cations_1e14_per_cm2": {"In": 5.44, "La": 5.44}, "method": "Learned potentials made this structure. NEP89 quenched the two films, and PET-MAD relaxed them, and then, with every mass set to 25 u, melted the middle of the stack at 5000 K, held it at 3200 K for 4.5 ps, cooled it to 1400 K in 9 ps and then to 100 K, and relaxed it. r²SCAN at 500 eV (PAW, Γ point, dipole correction) then relaxed it for up to 12 steps, towards 0.12 eV/Å. Atoms tagged 0 stayed where the potentials put them, and those tagged 2 moved as one body. The undoped stacks' and crystalline oxides' values were calculated beforehand in the DFT code, with the same PAW files. A threshold shift is the vacuum step of a blank, which is the same stack with a layer of HfO₂, less this stack's. The blank's layer has as many cations as this one. What HSE06 adds to the blank is taken from a blank with eight. No cell was tested for whether bonds still join the silica to the hafnia.", "check_against_measurements": "At this dose the method failed its check. With La, Al and Y, mean shifts from the blank were 0.37 V off, where predicting no shift gives 0.29, though the three came out in the measured order. From the stack with no layer, which wasn't the check's zero, they were 0.20 V off. The measured values were interpolated or scaled from other doses, and the other elements and quantities are unchecked at this one. No measured shift was compared for In. Measured with La alone, in other stacks: −55 mV for each 10¹⁴/cm² (Suarez-Segovia et al., IEEE Electron Device Letters), and −0.35 V from a cap of unknown dose (Sato et al., VLSI Symposium 2008).", "limits": "There is no silicon channel, gate metal or fixed charge, and the layer was put at the interface by hand. The potentials have no explicit long-range electrostatics. PET-MAD's energies favour large dipoles more than r²SCAN's do, so it probably exaggerates differences between layers. The slab's free faces can set its gap. The melt's height is fixed by an assumed volume for each oxide, which the added thickness mostly repeats.", "note": "This is one small glass. Its step scatters from glass to glass by 0.6 to 1.2 V, depending on the layer, so only the mean of many is a prediction. A state's shares are as the DFT code divides it among the atoms, and another division would give other shares.", "zero_of_the_shifts": "The blank only adds HfO₂ to HfO₂, which should shift nothing, yet its vacuum step lies 0.41 ± 0.05 V from that of the stack with no layer, for an unknown cause. So the zero of these shifts is unsure by about that much, and those from the blank were mostly more negative than the measured ones.", "threshold_shift_of_all_cells_V": {"mean": -0.712, "standard_error": 0.066, "cells": 126, "mean_from_the_stack_with_no_layer": -0.309}, "r2SCAN": {"vacuum_step_hafnia_less_silica_eV": -2.396, "slab_gap_eV": 2.821, "highest_filled_state_shares": {"Si": 0.03, "O": 0.96, "Hf": 0.0, "In": 0.01, "La": 0.01}, "lowest_empty_state_shares": {"Si": 0.03, "O": 0.56, "Hf": 0.05, "In": 0.34, "La": 0.02}, "threshold_shift_V": -0.187, "largest_force_left_eV_per_angstrom": 0.102, "dopants": {"In": {"effective_coordination_number": 4.74, "oxygen_bond_angstrom": 2.141, "share_of_its_oxygens_on_Si": 0.5, "share_of_its_oxygens_on_Hf": 0.45}, "La": {"effective_coordination_number": 5.8, "oxygen_bond_angstrom": 2.455, "share_of_its_oxygens_on_Si": 0.32, "share_of_its_oxygens_on_Hf": 0.61}}, "Si_O_Si_bridges": 40, "oxygens_on_one_Si": 16, "O_O_bonds": 0}, "structure_from_the_learned_potentials": {"cell_angstrom": [10.5, 10.5, 31.0], "elements": "Si O O O O O Si O O O O O Si Si O Si O O O Si O O O Si O Si Si Si O O Si Si O Si Si Si O O O Si Si O Si O O Si O O O O O Si O Si O O O O Si O Si O Si O O O O O O O O O O O O O O O Hf Hf O O O O O Hf Hf Hf Hf O O O O O O O Hf O Hf Hf O Hf O Hf Hf O O O O O Hf O O O O O O Hf O O O Hf O O Hf Hf O Hf O O Hf O Hf Hf O Hf O O O O O O Hf Hf O In O La O O O O O O O O La O In In La O O O O La In In O O O In La La", "tags": "110111110011111110000100100001110110001000001000001010101010001011100111111222121221212111212211212222212221112112122112121111122212212211122211111111111111111111111111111111", "positions_angstrom": [[8.248, 10.284, 12.507], [3.379, 8.372, 13.118], [5.498, 1.942, 7.936], [7.156, 10.121, 11.347], [7.588, 10.109, 13.987], [5.627, 7.994, 11.951], [2.344, 6.451, 9.648], [1.133, 7.08, 16.218], [8.62, 5.064, 6.836], [3.021, 6.167, 8.142], [3.045, 1.667, 12.577], [8.724, 3.76, 11.256], [5.843, 9.297, 10.981], [9.67, 2.505, 11.698], [3.421, 7.321, 10.58], [9.518, 7.485, 12.798], [6.544, 5.009, 11.712], [2.45, 4.68, 5.933], [6.457, 4.384, 8.165], [3.416, 8.642, 6.397], [3.221, 0.674, 7.576], [8.082, 5.726, 9.503], [1.993, 8.897, 7.193], [6.089, 3.212, 7.113], [2.134, 4.777, 17.914], [8.752, 9.887, 7.458], [2.376, 6.126, 6.627], [6.188, 8.374, 7.948], [5.011, 3.895, 6.11], [3.615, 1.648, 10.02], [4.088, 7.411, 12.048], [4.972, 2.845, 14.984], [9.232, 0.253, 6.158], [8.049, 5.211, 11.05], [2.324, 8.17, 16.455], [0.744, 7.982, 7.719], [3.233, 3.182, 7.928], [9.786, 8.64, 7.63], [1.09, 7.466, 9.244], [7.53, 5.58, 7.952], [8.826, 3.444, 6.737], [0.48, 1.343, 7.776], [0.002, 1.269, 6.216], [3.533, 9.895, 5.366], [2.006, 5.153, 10.514], [3.462, 3.5, 6.329], [7.404, 2.807, 6.266], [4.726, 8.61, 7.33], [8.807, 0.345, 8.777], [3.287, 2.171, 5.422], [6.395, 5.617, 14.379], [3.953, 1.818, 8.477], [1.982, 10.212, 11.186], [2.821, 0.724, 5.969], [4.267, 5.9, 12.716], [9.991, 2.781, 5.809], [8.822, 1.288, 12.385], [9.069, 2.975, 8.279], [5.658, 5.057, 13.05], [6.768, 6.92, 7.53], [9.789, 1.638, 8.836], [0.836, 6.633, 6.789], [3.241, 0.69, 11.312], [7.237, 9.408, 7.284], [4.631, 10.286, 11.393], [10.313, 1.914, 10.32], [0.283, 2.958, 12.727], [3.229, 7.18, 5.716], [1.272, 0.677, 5.455], [8.749, 6.38, 11.917], [4.929, 3.644, 13.527], [6.021, 8.714, 9.505], [3.796, 3.663, 19.529], [6.238, 9.306, 21.498], [9.302, 1.962, 22.03], [10.18, 5.414, 25.584], [2.123, 5.42, 25.624], [7.691, 3.672, 23.816], [2.076, 10.338, 19.205], [0.975, 0.165, 25.204], [9.34, 7.569, 19.675], [10.217, 3.664, 23.627], [2.124, 8.914, 25.624], [4.933, 10.093, 16.993], [4.924, 5.426, 25.565], [10.159, 0.247, 21.433], [3.555, 8.919, 24.089], [10.213, 3.718, 21.474], [1.775, 3.054, 18.898], [3.751, 8.832, 21.988], [4.926, 1.926, 25.567], [9.147, 9.042, 21.951], [10.217, 7.166, 23.628], [4.966, 7.171, 23.607], [1.422, 4.316, 20.596], [5.659, 1.699, 20.452], [8.808, 5.422, 24.112], [4.485, 7.152, 19.474], [8.807, 1.922, 24.111], [0.975, 7.167, 25.206], [7.693, 7.174, 23.816], [6.216, 0.174, 25.199], [4.924, 8.923, 25.563], [5.456, 8.313, 17.682], [0.976, 3.666, 25.206], [2.437, 0.166, 23.806], [4.965, 3.669, 23.611], [6.373, 2.023, 15.12], [3.859, 5.58, 21.612], [1.165, 9.532, 20.827], [6.217, 3.673, 25.199], [9.336, 3.404, 19.718], [0.814, 1.439, 19.948], [7.364, 5.424, 25.628], [6.831, 9.261, 18.667], [2.439, 3.669, 23.809], [10.18, 8.922, 25.583], [10.433, 7.479, 17.977], [9.694, 5.705, 17.608], [2.126, 1.915, 25.623], [7.511, 2.579, 17.868], [6.217, 7.174, 25.196], [6.447, 4.34, 20.865], [1.566, 9.034, 17.742], [5.108, 7.371, 21.448], [3.02, 5.722, 19.51], [8.957, 0.178, 19.774], [3.556, 1.919, 24.092], [7.367, 1.925, 25.634], [7.689, 0.175, 23.817], [4.822, 3.475, 21.29], [7.364, 8.925, 25.629], [3.555, 5.421, 24.091], [4.756, 0.178, 21.468], [2.436, 7.169, 23.804], [8.807, 8.925, 24.11], [2.655, 1.448, 18.012], [1.496, 6.944, 19.44], [5.799, 7.981, 15.703], [4.964, 0.172, 23.61], [10.184, 1.916, 25.58], [10.215, 0.162, 23.624], [7.806, 8.838, 20.298], [9.22, 1.79, 18.476], [2.735, 9.318, 15.439], [8.104, 6.398, 15.825], [6.61, 6.263, 17.412], [0.435, 7.296, 21.445], [3.937, 10.232, 19.66], [0.4, 10.276, 14.328], [1.745, 3.773, 14.934], [9.299, 5.391, 21.846], [9.328, 9.062, 12.256], [9.042, 4.49, 15.389], [4.811, 3.901, 16.223], [3.916, 1.64, 15.199], [7.805, 5.267, 19.396], [0.312, 2.771, 17.496], [9.166, 9.622, 15.294], [8.16, 2.702, 15.764], [1.582, 1.499, 15.398], [9.229, 0.982, 16.459], [3.595, 7.251, 17.005], [9.011, 8.313, 16.864], [8.911, 7.553, 14.313], [2.281, 3.939, 12.465], [5.027, 5.931, 15.979], [0.586, 4.776, 16.268], [3.65, 1.853, 22.032], [6.934, 7.046, 20.701], [0.608, 7.278, 12.791], [1.411, 9.171, 12.844], [4.939, 9.873, 14.592], [5.182, 1.574, 18.114]]}, "structure_after_r2SCAN": {"cell_angstrom": [10.5, 10.5, 31.0], "elements": "Si O O O O O Si O O O O O Si Si O Si O O O Si O O O Si O Si Si Si O O Si Si O Si Si Si O O O Si Si O Si O O Si O O O O O Si O Si O O O O Si O Si O Si O O O O O O O O O O O O O O O Hf Hf O O O O O Hf Hf Hf Hf O O O O O O O Hf O Hf Hf O Hf O Hf Hf O O O O O Hf O O O O O O Hf O O O Hf O O Hf Hf O Hf O O Hf O Hf Hf O Hf O O O O O O Hf Hf O In O La O O O O O O O O La O In In La O O O O La In In O O O In La La", "tags": "110111110011111110000100100001110110001000001000001010101010001011100111111222121221212111212211212222212221112112122112121111122212212211122211111111111111111111111111111111", "positions_angstrom": [[8.327, 10.432, 12.34], [3.574, 8.072, 13.132], [5.498, 1.942, 7.936], [7.176, 10.277, 11.232], [7.686, 10.252, 13.827], [5.784, 8.01, 11.878], [2.368, 6.526, 9.617], [1.434, 7.357, 15.843], [8.62, 5.064, 6.836], [3.021, 6.167, 8.142], [3.106, 1.635, 12.583], [9.208, 3.97, 11.269], [5.92, 9.348, 10.947], [9.883, 2.548, 11.676], [3.528, 7.334, 10.498], [9.63, 7.681, 12.586], [6.831, 4.857, 11.529], [2.45, 4.68, 5.933], [6.457, 4.384, 8.165], [3.416, 8.642, 6.397], [3.221, 0.674, 7.576], [8.235, 5.737, 9.416], [1.993, 8.897, 7.193], [6.089, 3.212, 7.113], [2.515, 5.071, 17.541], [8.752, 9.887, 7.458], [2.376, 6.126, 6.627], [6.188, 8.374, 7.948], [5.011, 3.895, 6.11], [3.666, 1.634, 10.035], [4.283, 7.318, 11.922], [5.2, 2.919, 14.828], [9.232, 0.253, 6.158], [8.311, 5.273, 10.963], [2.624, 8.442, 16.085], [0.744, 7.982, 7.719], [3.233, 3.182, 7.928], [9.786, 8.64, 7.63], [1.11, 7.52, 9.25], [7.53, 5.58, 7.952], [8.826, 3.444, 6.737], [0.48, 1.343, 7.776], [0.002, 1.269, 6.216], [3.533, 9.895, 5.366], [1.986, 5.228, 10.455], [3.462, 3.5, 6.329], [7.404, 2.807, 6.266], [4.726, 8.61, 7.33], [8.807, 0.345, 8.777], [3.287, 2.171, 5.422], [6.596, 5.668, 14.119], [3.953, 1.818, 8.477], [2.1, 10.126, 11.207], [2.821, 0.724, 5.969], [4.527, 5.753, 12.382], [9.991, 2.781, 5.809], [8.815, 1.476, 12.281], [9.069, 2.975, 8.279], [5.916, 4.979, 12.827], [6.768, 6.92, 7.53], [9.789, 1.638, 8.836], [0.836, 6.633, 6.789], [3.298, 0.663, 11.315], [7.237, 9.408, 7.284], [4.695, 10.274, 11.477], [10.414, 1.897, 10.286], [0.535, 2.77, 12.751], [3.229, 7.18, 5.716], [1.272, 0.677, 5.455], [8.786, 6.559, 11.798], [5.253, 3.552, 13.303], [6.024, 8.75, 9.485], [4.25, 4.004, 19.16], [6.729, 9.592, 21.156], [9.794, 2.286, 21.652], [10.692, 5.738, 25.207], [2.634, 5.744, 25.246], [8.203, 3.996, 23.438], [2.542, 10.609, 18.826], [1.486, 0.488, 24.827], [9.738, 7.862, 19.338], [10.729, 3.988, 23.25], [2.636, 9.238, 25.246], [5.064, 10.123, 16.677], [5.436, 5.75, 25.188], [10.606, 0.561, 21.028], [4.067, 9.243, 23.712], [10.705, 4.042, 21.101], [2.237, 3.313, 18.489], [4.234, 9.143, 21.624], [5.438, 2.249, 25.19], [9.564, 9.382, 21.553], [10.728, 7.49, 23.25], [5.477, 7.495, 23.23], [1.923, 4.603, 20.235], [6.134, 1.995, 20.076], [9.32, 5.746, 23.734], [4.796, 7.466, 19.108], [9.319, 2.246, 23.734], [1.487, 7.491, 24.829], [8.205, 7.498, 23.439], [6.728, 0.498, 24.822], [5.436, 9.247, 25.186], [5.84, 8.472, 17.428], [1.488, 3.99, 24.829], [2.948, 0.49, 23.428], [5.476, 3.993, 23.234], [6.603, 2.127, 15.154], [4.324, 5.89, 21.282], [1.625, 9.849, 20.472], [6.729, 3.997, 24.821], [9.891, 3.73, 19.328], [1.247, 1.712, 19.534], [7.876, 5.748, 25.251], [7.078, 9.738, 18.318], [2.951, 3.993, 23.432], [10.692, 9.246, 25.206], [10.785, 7.737, 17.622], [10.018, 5.977, 17.216], [2.638, 2.239, 25.246], [7.967, 2.976, 17.608], [6.729, 7.498, 24.818], [6.923, 4.647, 20.622], [1.943, 9.302, 17.39], [5.536, 7.668, 21.06], [3.381, 5.971, 19.165], [9.385, 0.484, 19.378], [4.068, 2.242, 23.714], [7.879, 2.249, 25.256], [8.201, 0.499, 23.44], [5.275, 3.772, 20.899], [7.876, 9.249, 25.252], [4.067, 5.745, 23.714], [5.262, 0.483, 21.104], [2.948, 7.493, 23.427], [9.319, 9.248, 23.733], [3.179, 1.724, 17.751], [1.852, 7.204, 19.055], [6.283, 8.112, 15.46], [5.476, 0.496, 23.233], [10.696, 2.24, 25.203], [10.727, 0.486, 23.247], [8.216, 9.178, 19.853], [9.672, 2.102, 18.096], [2.86, 9.588, 14.988], [8.307, 6.578, 15.547], [6.868, 6.364, 17.158], [0.84, 7.639, 21.05], [4.383, 10.5, 19.351], [0.488, 10.386, 14.074], [2.102, 4.127, 14.539], [9.781, 5.7, 21.485], [9.368, 9.219, 12.019], [9.326, 4.723, 15.031], [5.007, 4.064, 15.962], [4.164, 1.716, 15.014], [8.21, 5.46, 19.025], [0.773, 3.012, 17.074], [9.304, 9.846, 15.113], [8.422, 2.975, 15.456], [1.75, 1.684, 14.786], [9.506, 1.27, 16.147], [3.932, 7.555, 16.56], [9.269, 8.614, 16.722], [9.11, 7.795, 14.134], [2.504, 4.007, 12.247], [5.257, 6.084, 15.704], [0.913, 5.031, 15.905], [4.138, 2.156, 21.662], [7.27, 7.395, 20.098], [0.695, 7.376, 12.544], [1.713, 9.094, 12.948], [5.202, 9.941, 14.333], [5.656, 1.623, 17.736]]}, "run_times": ["melt and quench of 2 cells with the learned potential PET-MAD, 64 runs (174 atoms): 2,218 to 4,965 s each on 4 vCPUs (AMD EPYC, Intel Xeon).", "r²SCAN relaxation, 128 runs (174 atoms): 149 to 1,180 s each on 16 vCPUs (AMD EPYC, Intel Xeon).", "HSE06 single point, 4 runs (174 atoms): 470 to 795 s each on 16 vCPUs (AMD EPYC, Intel Xeon)."]}